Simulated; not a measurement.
{"formula": "LaWBO6", "space_group": "P2_1", "property": "Raman spectrum", "method": {"name": "harmonic modes at Γ, from force constants, Born charges and Raman tensors by perturbation theory in r²SCAN, with Placzek's formula for a powder's areas at 532 nm and 300 K, off resonance", "program": "The DFT code, with our own scripts for the modes, their symmetries and their areas", "known_error": "In our tests on 40 insulators, half of 110 measured Raman lines were met within 1.4%, and nine in ten within 7%; the line of largest area was the one that is measured strongest in 8 of 10 crystals (whose spectra we took from memory), and no efficiency was set against a measured one."}, "notes": ["Strongest means of largest area. Widths aren't calculated, and a narrow line may stand taller.", "Only a few kinds of bond are examined in naming a mode's motion, so it may also stretch others.", "Polar modes are given at their transverse frequencies, with only the Raman area that is scattered within about 15 cm⁻¹ of those. Their longitudinal and oblique waves scatter at other frequencies, and are left out of the lines, the total and the shares.", "Stability away from Γ wasn't calculated.", "The values leave out spin–orbit coupling.", "The remaining notes are on the crystal's structure and ground state.", "In a wide-gap oxide of Ti, V, Nb, Ta, Mo or W, the gap in r²SCAN is typically 0 to 15% below the measured edge of absorption, by our tests."], "values": {"lines_allowed_by_symmetry": 51, "strongest_line_cm-1": 931, "strongest_line_percent_of_area": 24, "strongest_line_efficiency_1e-9_per_cm_per_sr": 210, "total_efficiency_1e-9_per_cm_per_sr": 870, "lines": [{"frequency_cm-1": 57, "symmetry": "B", "area_percent_of_strongest": 4, "kinetic_energy_and_motion": "W 50%, La 37%"}, {"frequency_cm-1": 68, "symmetry": "A", "area_percent_of_strongest": 2, "kinetic_energy_and_motion": "W 62%, O 24%"}, {"frequency_cm-1": 85, "symmetry": "B", "area_percent_of_strongest": 8, "kinetic_energy_and_motion": "La 42%, O 28%, W 27%"}, {"frequency_cm-1": 90, "symmetry": "A", "area_percent_of_strongest": 6, "kinetic_energy_and_motion": "W 41%, O 38%"}, {"frequency_cm-1": 100, "symmetry": "A", "area_percent_of_strongest": 10, "kinetic_energy_and_motion": "W 46%, La 32%, O 22%"}, {"frequency_cm-1": 104, "symmetry": "B", "area_percent_of_strongest": 1, "kinetic_energy_and_motion": "La 61%, W 32%"}, {"frequency_cm-1": 104, "symmetry": "A", "area_percent_of_strongest": 3, "kinetic_energy_and_motion": "La 37%, O 30%, W 28%"}, {"frequency_cm-1": 116, "symmetry": "A", "area_percent_of_strongest": 3, "kinetic_energy_and_motion": "O 66%, La 24%"}, {"frequency_cm-1": 122, "symmetry": "A", "area_percent_of_strongest": 1, "kinetic_energy_and_motion": "O 53%, La 43%"}, {"frequency_cm-1": 131, "symmetry": "B", "area_percent_of_strongest": "<1", "kinetic_energy_and_motion": "La 59%, W 27%"}, {"frequency_cm-1": 155, "symmetry": "B", "area_percent_of_strongest": 2, "kinetic_energy_and_motion": "O 76%"}, {"frequency_cm-1": 162, "symmetry": "A", "area_percent_of_strongest": 2, "kinetic_energy_and_motion": "La 83%, O 16%"}, {"frequency_cm-1": 183, "symmetry": "B", "area_percent_of_strongest": "<1", "kinetic_energy_and_motion": "O 91%"}, {"frequency_cm-1": 200, "symmetry": "A", "area_percent_of_strongest": 9, "kinetic_energy_and_motion": "O 90%"}, {"frequency_cm-1": 211, "symmetry": "B", "area_percent_of_strongest": 5, "kinetic_energy_and_motion": "O 70%, B 16%"}, {"frequency_cm-1": 239, "symmetry": "A", "area_percent_of_strongest": 13, "kinetic_energy_and_motion": "O 95%"}, {"frequency_cm-1": 247, "symmetry": "A", "area_percent_of_strongest": 16, "kinetic_energy_and_motion": "O 94%"}, {"frequency_cm-1": 248, "symmetry": "B", "area_percent_of_strongest": 2, "kinetic_energy_and_motion": "O 93%"}, {"frequency_cm-1": 259, "symmetry": "B", "area_percent_of_strongest": "<1", "kinetic_energy_and_motion": "O 92%"}, {"frequency_cm-1": 271, "symmetry": "A", "area_percent_of_strongest": 5, "kinetic_energy_and_motion": "O 89%"}, {"frequency_cm-1": 296, "symmetry": "A", "area_percent_of_strongest": 11, "kinetic_energy_and_motion": "O 90%"}, {"frequency_cm-1": 299, "symmetry": "B", "area_percent_of_strongest": 15, "kinetic_energy_and_motion": "O 99%"}, {"frequency_cm-1": 317, "symmetry": "B", "area_percent_of_strongest": 4, "kinetic_energy_and_motion": "O 90%"}, {"frequency_cm-1": 327, "symmetry": "A", "area_percent_of_strongest": 6, "kinetic_energy_and_motion": "O 94%"}, {"frequency_cm-1": 329, "symmetry": "B", "area_percent_of_strongest": 6, "kinetic_energy_and_motion": "O 90%"}, {"frequency_cm-1": 337, "symmetry": "B", "area_percent_of_strongest": 6, "kinetic_energy_and_motion": "O 86%"}, {"frequency_cm-1": 345, "symmetry": "B", "area_percent_of_strongest": 10, "kinetic_energy_and_motion": "O 88%"}, {"frequency_cm-1": 360, "symmetry": "A", "area_percent_of_strongest": 8, "kinetic_energy_and_motion": "O 92%"}, {"frequency_cm-1": 365, "symmetry": "A", "area_percent_of_strongest": "<1", "kinetic_energy_and_motion": "O 90%"}, {"frequency_cm-1": 367, "symmetry": "B", "area_percent_of_strongest": 8, "kinetic_energy_and_motion": "O 94%"}, {"frequency_cm-1": 371, "symmetry": "A", "area_percent_of_strongest": 2, "kinetic_energy_and_motion": "O 91%"}, {"frequency_cm-1": 391, "symmetry": "B", "area_percent_of_strongest": 32, "kinetic_energy_and_motion": "O 94%"}, {"frequency_cm-1": 394, "symmetry": "A", "area_percent_of_strongest": 6, "kinetic_energy_and_motion": "O 90%"}, {"frequency_cm-1": 612, "symmetry": "A", "area_percent_of_strongest": 6, "kinetic_energy_and_motion": "B 79%, O 20%"}, {"frequency_cm-1": 634, "symmetry": "A", "area_percent_of_strongest": 4, "kinetic_energy_and_motion": "O 68%, B 32%"}, {"frequency_cm-1": 659, "symmetry": "B", "area_percent_of_strongest": "<1", "kinetic_energy_and_motion": "O 55%, B 44%"}, {"frequency_cm-1": 712, "symmetry": "B", "area_percent_of_strongest": "<1", "kinetic_energy_and_motion": "O 83%"}, {"frequency_cm-1": 727, "symmetry": "A", "area_percent_of_strongest": 4, "kinetic_energy_and_motion": "O 85%"}, {"frequency_cm-1": 745, "symmetry": "B", "area_percent_of_strongest": 2, "kinetic_energy_and_motion": "O 73%, B 22%"}, {"frequency_cm-1": 747, "symmetry": "A", "area_percent_of_strongest": 2, "kinetic_energy_and_motion": "O 87%"}, {"frequency_cm-1": 784, "symmetry": "B", "area_percent_of_strongest": 13, "kinetic_energy_and_motion": "O 94%"}, {"frequency_cm-1": 785, "symmetry": "A", "area_percent_of_strongest": 33, "kinetic_energy_and_motion": "O 94%"}, {"frequency_cm-1": 805, "symmetry": "A", "area_percent_of_strongest": 25, "kinetic_energy_and_motion": "O 87%"}, {"frequency_cm-1": 866, "symmetry": "B", "area_percent_of_strongest": 1, "kinetic_energy_and_motion": "O 90%"}, {"frequency_cm-1": 931, "symmetry": "A", "area_percent_of_strongest": 100, "kinetic_energy_and_motion": "O 99%"}, {"frequency_cm-1": 947, "symmetry": "B", "area_percent_of_strongest": "<1", "kinetic_energy_and_motion": "O 95%"}, {"frequency_cm-1": 1089, "symmetry": "B", "area_percent_of_strongest": "<1", "kinetic_energy_and_motion": "O 99%; stretches B–O"}, {"frequency_cm-1": 1183, "symmetry": "A", "area_percent_of_strongest": "<1", "kinetic_energy_and_motion": "B 52%, O 48%; stretches B–O"}, {"frequency_cm-1": 1219, "symmetry": "B", "area_percent_of_strongest": "<1", "kinetic_energy_and_motion": "B 87%; stretches B–O"}, {"frequency_cm-1": 1396, "symmetry": "B", "area_percent_of_strongest": "<1", "kinetic_energy_and_motion": "B 71%, O 29%; stretches B–O"}, {"frequency_cm-1": 1464, "symmetry": "A", "area_percent_of_strongest": 10, "kinetic_energy_and_motion": "B 71%, O 29%; stretches B–O"}], "optical_modes_by_where_symmetry_allows_them": {"Raman and infrared": "26A + 25B"}, "mean_electronic_permittivity": 3.77}, "structure": {"cell": {"a": 6.033, "b": 4.103, "c": 9.465, "beta": 99.82}, "sites": [["La", "2a", 0.1425, 0, 0.1981], ["W", "2a", 0.2878, 0.9366, 0.6449], ["B", "2a", 0.3838, 0.4169, 0.0015], ["O", "2a", 0.0596, 0.0123, 0.7455], ["O", "2a", 0.1756, 0.5175, 0.0043], ["O", "2a", 0.2322, 0.0145, 0.4586], ["O", "2a", 0.2812, 0.5054, 0.6591], ["O", "2a", 0.4273, 0.5183, 0.2691], ["O", "2a", 0.436, 0.0917, 0.0331]], "relaxed_in": "r²SCAN", "starting_structure": "a calculated one from the Materials Project"}, "ground_state": {"method": "r²SCAN", "program": "dft", "energy_above_hull_meV_per_atom": 3, "magnetic_order": "none"}, "notes_on_the_results": {"notes": ["In the vibration at 931 cm⁻¹, with the largest move of an atom taken as 0.1 Å, the first-order changes of length include +0.04 to +0.10 Å for W–O (1.77 to 1.83 Å long, and changing most at 1.77) and −0.10 to 0.00 Å for La–O (2.43 to 2.84 Å long, and changing most at 2.43).", "For the three strongest lines, the sites with at least 15% of the kinetic energy are: O3 (47%), O5 (25%) and O1 (19%) in the A line at 931 cm⁻¹; O4 (84%) in the A line at 785 cm⁻¹; O1 (76%) in the B line at 391 cm⁻¹. An element's sites are numbered in the structure's order."]}, "run_times": {"this_property": ["r²SCAN DFPT Γ-point phonons, permittivity and Born charges with their ground state (18 atoms, 48 k-points, further k-points of its own for the field's response): 65 s on 16 vCPUs (Intel Xeon).", "r²SCAN DFPT Raman tensors and χ⁽²⁾ with their ground state (18 atoms, 24 k-points, 60-point k-mesh for the density and further k-points of its own for the field's response): 65 s on 16 vCPUs (Intel Xeon).", "Together these used 35 vCPU-minutes."]}}